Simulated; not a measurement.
{"formula": "Rb6GeBr8", "space_group": "R-3", "property": "band gap", "method": {"name": "HSE06, without phonons or spin–orbit coupling, but for the values that name the coupling", "program": "dft"}, "notes": ["HSE06's band edges were sought on its k-mesh, at points where the ground state's bands lie at or near their edges, and where its own levels pointed to a narrower gap. So a place that symmetry doesn't fix is usually taken from those bands, and is only rough.", "Coordinates of k are in the reciprocal axes of the conventional cell."], "values": {"band_gap_eV": 4.53, "gap_type": "indirect", "valence_top_at": "zone-boundary point k = (0, 0, 1.5)", "conduction_bottom_at": "zone-boundary point k = (0.5, 0, 0.5)", "least_direct_gap_eV": 4.61, "least_direct_gap_at": "near k = (0.32, 0.09, 0.38)", "band_gap_with_spin_orbit_eV": 4.47}, "structure": {"cell": {"a": 9.857, "c": 19.663}, "sites": [["Rb", "18f", 0.0181, 0.4057, 0.9196], ["Ge", "3a", 0, 0, 0], ["Br", "6c", 0, 0, 0.3449], ["Br", "18f", 0.0087, 0.2413, 0.0825]], "relaxed_in": "r²SCAN+rVV10", "starting_structure": "a calculated one from the Alexandria database"}, "ground_state": {"method": "r²SCAN+rVV10", "program": "dft", "energy_above_hull_meV_per_atom": 33, "band_gap_eV": 3.95, "magnetic_order": "none"}, "notes_on_the_results": {"notes": ["The gap with spin–orbit coupling is HSE06's, less the 0.06 eV that the coupling takes from the gap in r²SCAN on this structure."], "on_the_method": {"known_error": "In our tests on ten ionic halides to which it gave 4 to 6 eV, HSE06 was 1.1 to 2.6 eV narrower than the measured band gap."}}, "run_times": {"this_property": ["HSE06 single point with band energies (15 atoms, 16 k-points, bands at 4 k-points): 28 s on 16 vCPUs (Intel Xeon).", "r²SCAN single point, 2 runs (15 atoms): 18 s (3×3×3 k-mesh) and 22 s (80 k-points) on 4 vCPUs (Intel Xeon).", "r²SCAN single point with band energies, 2 runs (15 atoms, 3×3×3 k-mesh): 10 s (bands at 33 k-points) and 12 s (bands at 44 k-points) on 16 vCPUs (Intel Xeon).", "r²SCAN single point with band energies (15 atoms, 3×3×3 k-mesh, bands at 15 k-points): 21 s on 4 vCPUs (Intel Xeon).", "r²SCAN+SOC single point with band energies (15 atoms, 3×3×3 k-mesh, with a search for the band edges over many further k-points): 25 s on 16 vCPUs (Intel Xeon).", "Together these used 24 vCPU-minutes.", "Of these, the runs added for a study of the band edges with spin–orbit coupling (methods run: r²SCAN, r²SCAN+SOC) used 17 vCPU-minutes.", "A calculation may also rest on runs that weren't added for it."]}}